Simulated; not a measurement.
{"formula": "CsK2Ho(PO4)2", "space_group": "P-3m1", "property": "lattice thermal conductivity", "of": {"temperature_K": 300}, "method": {"name": "the phonons' Boltzmann equation with three-phonon, four-phonon and isotope scattering, and wave-like tunnelling between branches, on forces from r²SCAN", "program": "Our DFT code, phono3py 4.13 and FourPhonon 1.3, with our own scripts for the force constants", "known_error": "In our tests near 300 K, some in PBEsol, crystals that were too anharmonic for this method or had imaginary modes came out at 0.3 to 4 times the measured value."}, "notes": ["An element's sites are numbered in the order in which the structure lists them.", "Wavevectors q are in the reciprocal axes of the conventional cell.", "Our tests of these vibrations against measurement had no crystal with a partly filled 4f shell in the core.", "The remaining notes are on the crystal's structure and ground state.", "Ho is calculated as trivalent, with its 4f electrons held in the core, so their moment and levels are left out. Its PAW file is pslibrary's, regenerated with an added f projector that was set by agreement with VASP.", "The gap in r²SCAN is usually too narrow, but the 4f levels that are left out, above all Pr's and Tb's, can really lie inside a wide gap, and make the real one narrower still."], "caution": "Some of these results are doubtful; see the notes after them.", "structure": {"cell": {"a": 5.651, "c": 7.955}, "sites": [["Cs", "1a", 0, 0, 0], ["K", "2d", "1/3", "2/3", 0.254], ["Ho", "1b", 0, 0, 0.5], ["P", "2d", "1/3", "2/3", 0.7313], ["O", "2d", "1/3", "2/3", 0.9214], ["O", "6i", 0.1849, 0.8151, 0.6624]], "relaxed_in": "r²SCAN", "starting_structure": "a measured one from the Crystallography Open Database"}, "values": {"conductivity_W_per_m_K": null}, "ground_state": {"method": "r²SCAN", "program": "our DFT code", "energy_above_hull_meV_per_atom": 0, "magnetic_order_without_4f_moments": "none"}, "notes_on_the_results": {"notes": ["The conductivity isn't settled, since the calculation gives its phonons a mean width of 10.3% of their frequencies, which is too wide for the method, whose limit is 8%. That width may be the method's error, since the crystal has stiff bonds, with phonons up to 1169 cm⁻¹, and where such bonds swing, as in a molecular ion, this method can overstate four-phonon scattering. Without four-phonon scattering, whose calculated rates are unsure once they are so high, the mean width would be 4.2%. The fitted force constants give no imaginary phonon.", "The solution itself came to 1.06 W/(m K), as a mean over directions. That and the figures below may be far off, and count as no values. In our tests, crystals that were too anharmonic mostly came out at 0.4 to 0.9 times their measured conductivities, but CuI at 4 times. The force constants were fitted to the forces in 86 randomly displaced supercells, with Born charges found by perturbation theory in our DFT code with r²SCAN.", "By direction, the solution came to 1.17 W/(m K) in the plane of a and b, and 0.83 along c.", "The heat capacity is 1.93 MJ/(m³ K). In displacements as large as classical thermal motion's, the cubic forces are 14% of the harmonic ones. The strongest bonds set that figure, which says little of a loosely held atom. Over all the modes, most of which carry little heat, the phonons' widths are on average 10.3% of their frequencies, and would be 4.2% without four-phonon scattering. Four-phonon collisions make 36% of the scattering of those that carry the heat.", "Half of the heat is carried by phonons below 44 cm⁻¹, and nine tenths below 237, in a spectrum that reaches 1169 and whose widest gap runs from 593 to 971. Half is carried by free paths of over 4.9 nm, in modes that hold 0.51% of the heat capacity. Half is carried by phonons that are faster than 2.6 km/s, and half by those that live longer than 2.1 ps. These medians follow whichever modes still carry the heat, so more scattering can raise them.", "By frequency, in steps of 50 cm⁻¹ from zero, the shares of the heat are 56, 15, 10, 6, 6, 2, 0, 1 and 1%, with 4% above 450. By branch, counted from the lowest at each wavevector, the first 6 carry 19, 16, 24, 2, 4 and 2%, and the other 36 together 33%.", "These are the 8 modes with the largest shares of the heat on this mesh of 567 wavevectors, each with its number of equivalent wavevectors, its frequency, speed and lifetime, and their joint share: branch 3 at q = (1/9, 0, 0), ×6, 42 cm⁻¹, 4.8 km/s, 10 ps, 13.8%; branch 2 at q = (1/9, 0, 0), ×6, 25 cm⁻¹, 3.2 km/s, 12 ps, 7.0%; branch 1 at q = (1/9, 0, 0), ×6, 21 cm⁻¹, 2.9 km/s, 15 ps, 6.8%; branch 1 at q = (1/9, 0, 1/7), ×6, 25 cm⁻¹, 2.9 km/s, 10 ps, 3.9%; branch 3 at q = (0, 0, 1/7), ×2, 22 cm⁻¹, 3.7 km/s, 17 ps, 3.6%; branch 2 at q = (0, 1/9, 1/7), ×6, 26 cm⁻¹, 2.6 km/s, 8.5 ps, 2.5%; branch 3 at q = (1/9, 0, 1/7), ×6, 45 cm⁻¹, 3.8 km/s, 3.8 ps, 2.5%; branch 1 at q = (0, 1/9, 1/7), ×6, 21 cm⁻¹, 1.9 km/s, 12 ps, 2.0%. The modes nearest Γ also stand for the longer waves that the mesh misses, so their shares, and those of the lowest frequencies, depend on the mesh. The four-phonon rates are sampled at random, so the lifetime and share of a mode that is scattered mostly that way can be far off.", "It would be 58% higher without four-phonon scattering, the same with one isotope of each element, and the same by relaxation times, which treat every collision as resisting the flow. Tunnelling between modes gives 35% of it, or 0.38 W/(m K), which is left out of the shares of the heat above. Our own correction for the longest sound waves, which phono3py's mesh samples poorly, gives 12% of the conductivity. In grains of 100 nm, whose walls scatter every phonon, it is 0.94 W/(m K), or 89% as much. That includes 0.38 W/(m K) of tunnelling, which was calculated again with the walls' scattering added to the modes' widths. Of the heat in those grains, tunnelling aside, half is carried below 58 cm⁻¹ and nine tenths below 247, and the lowest three branches carry 51%. With tunnelling, the conductivity within such a grain is 1.03 W/(m K) along a, 1.03 along b and 0.74 along c. Tunnelling isn't calculated again for the mean values without four-phonon scattering and with one isotope of each element, but is held at 0.38 W/(m K).", "By the fitted force constants, the lowest optical mode at Γ is 61 cm⁻¹, with 75% of its kinetic energy on O (66% on O2) and 20% on K; and the lowest mode of the waves that double the cell, at A, is 31 cm⁻¹, with 53% of its kinetic energy on O (44% on O2), 33% on Cs and 11% on K. Under 40 cm⁻¹ the fit can be off by tens of cm⁻¹, and can hide a weak instability. A mode can be low because its atoms are heavy, so these shares needn't show which atom is held most loosely.", "At 300 K its phonons are strongly damped. Heat then also shifts their frequencies, which is left out, and can change the value by a third or more. The widths and the four-phonon share may be too high, and the conductivity too low, since the crystal has stiff bonds, with phonons up to 1169 cm⁻¹, and where such bonds swing, as in a molecular ion, this method can overstate four-phonon scattering. The 4f levels of Ho, which scatter phonons and hold heat in a real crystal, are left out.", "A separate calculation of its harmonic spectrum, by frozen waves, found no imaginary mode at its own wavevectors."]}, "run_times": {"this_property": ["Drawing of randomly displaced supercells: 2 s on 4 vCPUs (AMD EPYC).", "Our DFT code, r²SCAN single point, 62 runs: from 7 s (56 atoms, 6 k-points) to 20 s (70 atoms, 9 k-points) on 16 vCPUs (AMD EPYC), summing to 13 min.", "Our DFT code, r²SCAN single point, 28 runs: from 19 s (42 atoms, 6 k-points) to 27 s (42 atoms, 2×2×2 k-mesh) on 4 vCPUs (AMD EPYC), summing to 11 min.", "Our DFT code, r²SCAN DFPT permittivity and Born charges with their ground state (14 atoms, 48 k-points): 30 s on 16 vCPUs (AMD EPYC).", "phono3py and FourPhonon, phonon Boltzmann transport with three-phonon scattering and randomly sampled four-phonon processes, after a fit of force constants to given forces (14 atoms, 567 three-phonon q-points): 4.0 min on 16 vCPUs (AMD EPYC).", "Together these used 5.3 vCPU-hours."]}}